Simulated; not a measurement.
{"formula": "Ra2Cu2CmNbO8", "space_group": "P4/mmm", "property": "magnetic ordering temperature, exchange couplings and magnons", "method": {"name": "r²SCAN linear response, with a classical Monte Carlo", "program": "The DFT code and UppASD 6.0.2", "known_error": "On insulators it came within a fifth of the measured ordering temperature for 10 of 16 in our first test, but within a quarter for only 3 of 11 in a second, where it gave 0.5 to 5 times the measured one."}, "notes": ["The spins are turned slightly, with all the electrons free to relax, and the energy is mapped on E = −Σ J e·e over pairs of unit vectors, so a positive J favours parallel spins.", "The response is on a k-mesh of 72 points, with 292 empty bands and a smearing of 0.05 eV.", "The response leaves out the U with which the crystal was relaxed.", "The Curie–Weiss temperature is much rougher than an ordering temperature, and can have the wrong sign where couplings compete.", "On Cu, r²SCAN's magnons are probably too high, as Sr₂CuO₂Cl₂'s are by over half.", "The remaining notes are on the crystal's structure and ground state.", "Nearly all the compounds of Cm and Ra from which the hull is built are copies of like elements' compounds, so a missing competing phase is likelier than usual.", "The ground state's band edges weren't searched for again with spin–orbit coupling, so its gap with that may be too wide. The ground state's two gaps alone don't show whether spin–orbit coupling has inverted the bands.", "In our tests on ten oxides and oxychlorides of divalent Cu, the gap in r²SCAN with a U missed measured ones by 0.4 eV on average, and was from 1.0 too narrow to 0.4 too wide.", "With spin–orbit coupling a gap in r²SCAN+U is usually too narrow, unless the bands are inverted, so it needn't be nearer the real one than the gap without.", "r²SCAN+U can choose the wrong magnetic order, or give one to a crystal that really has none."], "caution": "Some of these results are doubtful; see the notes after them.", "values": {"neel_temperature_K": null}, "structure": {"cell": {"a": 3.985, "c": 12.255}, "sites": [["Ra", "2g", 0, 0, 0.3048], ["Cu", "2h", 0.5, 0.5, 0.136], ["Cm", "1a", 0, 0, 0], ["Nb", "1d", 0.5, 0.5, 0.5], ["O", "2e", 0, 0.5, 0.5], ["O", "2h", 0.5, 0.5, 0.3397], ["O", "4i", 0, 0.5, 0.1214]], "relaxed_in": "r²SCAN+U (U = 3 eV on Cu)", "starting_structure": "a guess, made by putting other elements into another crystal's structure, with its cell estimated from like compounds, by learned potentials and a fit to DFT's volumes"}, "ground_state": {"method": "r²SCAN+U", "program": "dft", "energy_above_hull_meV_per_atom": 18, "magnetic_order": "antiferromagnetic"}, "notes_on_the_results": {"notes": ["Because of the f moments of Cm, none of the figures below is given as a value.", "In this calculation it is an insulator, with a gap of 0.16 eV. That is judged on a k-mesh, between whose points so narrow a gap may close. Its spins are Cu 0.63 and Cm 6.94 μB, with what they induce around them. Spin–orbit coupling is left out, and the functional describes the f moments of Cm badly, so what follows may be far from the truth.", "The chief couplings in meV, each with the first atom's number of such neighbours and how their spins lie: Cu–Cm −3.0 (4 at 3.27 Å, half opposed), +0.27 (8 at 6.52 Å, half opposed); Cu–Cu −1.3 (1 at 3.33 Å, opposed), −17.8 (4 at 3.99 Å, opposed), +5.2 (4 at 5.64 Å, parallel), −5.0 (4 at 7.97 Å, parallel), −1.1 (8 at 8.91 Å, opposed), 0.0 (1 at 8.91 Å, opposed); Cm–Cm −1.4 (4 at 3.99 Å, opposed). They are chosen by strength, number and nearness, and the strongest left out is Cu–Cu +1.8 (4 at 11.27 Å, parallel).", "All of one atom's couplings add up to: Cu +87.0, Cm +7.12 meV. In such a sum each counts as positive where it favours this order. The model fades them out between 7 and 14 Å, and each sum is of the faded ones, though the chief couplings are given whole. In the model, parallel spins lie 62 meV per spin above this order, with the structure held.", "In the model this order is stable against every small turn, so no spiral, canting or other order lies lower.", "In a classical Monte Carlo (UppASD) it orders at 11 K, against 333 K in mean field. In one direction its order has next to no stiffness, since its layers or chains are hardly coupled or since couplings cancel, and a lone layer or chain of such spins never quite orders. So the Monte Carlo's figure is only an estimate: the temperature at which the order spreads across the finite sample that was simulated, or across one of its layers. Whether and where the real crystal orders would depend on its anisotropy and on quantum fluctuations, which are left out. The Curie–Weiss temperature is −37 K for these classical spins.", "Magnons, by UppASD's linear spin-wave theory without anisotropy: their band is 395 meV wide, and a softer mode lies below the long waves, so no speed is given for them. The highest magnons lie above this calculation's gap of about 0.16 eV, though the theory assumes that they lie far below the electrons' own excitations. So their bandwidth may be far too high.", "With the same couplings, quantum spins that all had one S would have mean-field and Curie–Weiss temperatures (S + 1)/S times as large as these classical ones. But the model's moments differ in size, and if the real spins do too, no such factor holds."]}, "run_times": {"this_property": ["r²SCAN single point (28 atoms, 75 k-points, spin-polarised, light settings): 53 s on 16 vCPUs (Intel Xeon).", "r²SCAN single point with exchange couplings (28 atoms, 72 k-points, spin-polarised): 17 min on 16 vCPUs (Intel Xeon).", "UppASD, classical Heisenberg Monte Carlo temperature scan with the model's ground state and spin waves (6 spins and 470 couplings per cell, supercells of some thousands of spins): 2.5 min on 16 vCPUs (AMD EPYC).", "Together these used 5.5 vCPU-hours."]}}